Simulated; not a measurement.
{"formula": "TaV2Fe3", "space_group": "P4/mmm", "property": "magnetic ground state among collinear orders", "method": {"name": "r²SCAN", "program": "dft", "known_error": "On metals of V to Ni other than oxides and halides in our tests, it told rightly whether a magnet has a net moment or is an antiferromagnet in 82 of 96, made strong magnets' net moments 14% too large on average, and gave moments to 13 of 22 that have no magnetic order. Its competing phases and elements may have used any of our builds. Put on one zero, their energies agreed within 0.13 meV per atom in nine of ten, but about one magnetic run in fifty ended in another state."}, "notes": ["The moments are spins alone, and a site's is that within a sphere whose radius is about 0.4 of its atom's shortest bond.", "A label such as Fe1 counts that element's sites, in the structure's order.", "The values with spin–orbit coupling rest on a further run, with no atom moved and the spins started along c. All the others leave it out.", "The polarisation is averaged over about 0.1 eV.", "Moments that are too large can reverse the polarisation's sign, as they do in iron.", "r²SCAN puts the magnetic metals Cr, Fe and Co too low in energy beside many of their compounds, so one that has been made can seem unstable, most of all where that element is among its competing phases.", "In our tests r²SCAN made most magnetic metals' net moments too large, a few by over half. A weak moment can be several times too large, and even a large one may not be real."], "caution": "Some of these results are doubtful; see the notes after them.", "structure": {"cell": {"a": 2.959, "c": 9.042}, "sites": [["Ta", "1a", 0, 0, 0], ["V", "2g", 0, 0, 0.3384], ["Fe", "1d", 0.5, 0.5, 0.5], ["Fe", "2h", 0.5, 0.5, 0.1858]], "relaxed_in": "r²SCAN", "starting_structure": "a calculated one from the Alexandria database"}, "values": {"magnetic_order": "ferrimagnetic", "kind_of_order_is_decided_in_this_method": true, "net_moment_μB_per_formula_unit": 2.96, "magnetisation_T": 0.44, "site_moments_μB": {"Ta": -0.21, "V": -1.27, "Fe1": 2.36, "Fe2": 2.14}, "spin_polarisation_at_fermi_level_percent": 23, "with_spin_orbit": {"sizes_of_spin_moments_μB": {"Ta": 0.23, "V": 1.28, "Fe": {"from": 2.11, "to": 2.32}}, "net_spin_moment_μB_per_formula_unit": 2.81}, "without_it_on_the_same_k_points": {"sizes_of_spin_moments_μB": {"Ta": 0.23, "V": 1.29, "Fe": {"from": 2.11, "to": 2.33}}, "net_spin_moment_μB_per_formula_unit": 2.79}, "list_of_orders": [{"order": "the ground state's order (spins opposed in all of the Fe2–V pairs at 2.51 Å, none of the Fe1–Fe2 pairs at 2.84 Å, none of the Fe1–Fe1 pairs at 2.96 Å and none of the Fe2–Fe2 pairs at 3.36 Å)", "energy_meV_per_magnetic_atom": 0}, {"order": "spins opposed in all of the Fe2–V pairs at 2.51 Å, none of the Fe1–Fe2 pairs at 2.84 Å, none of the Fe1–Fe1 pairs at 2.96 Å and all of the Fe2–Fe2 pairs at 3.36 Å", "energy_meV_per_magnetic_atom": 22}, {"order": "spins opposed in all of the Fe2–V pairs at 2.51 Å, half of the Fe1–Fe2 pairs at 2.84 Å, none of the Fe1–Fe1 pairs at 2.96 Å and all of the Fe2–Fe2 pairs at 3.36 Å (1.3 μB on only half of the V)", "energy_meV_per_magnetic_atom": 53}]}, "ground_state": {"method": "r²SCAN", "program": "dft", "energy_above_hull_meV_per_atom": 94}, "notes_on_the_results": {"notes": ["By their coarse meshes of k-points, the list's energies can be several meV off.", "Spins are opposed in all of the Fe2–V pairs at 2.51 Å and in all of the Fe1–V pairs at 2.55 Å.", "This is the lowest state found from 35 collinear starts. The list's distances and energies, per V or Fe atom, are from rougher runs with fewer k-points, on the structure relaxed from parallel spins. Some spins of a parallel start turned over by themselves, so there is no relaxed parallel state to compare with. The list leaves out further states, from +61 up."]}}